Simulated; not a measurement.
{"formula": "Bi2O2(TeO3)", "space_group": "Aem2", "property": "Seebeck coefficient against doping and temperature", "of": {"carriers": "electrons"}, "method": {"name": "Boltzmann equation at a constant relaxation time, on r²SCAN's bands with spin–orbit coupling and without rVV10", "program": "The DFT code and BoltzTraP2 26.3.1", "known_error": "In our only tests with gaps over 1 eV in r²SCAN, on three oxides and TiCoSb, whose gaps reach 2.2 eV, it fell short of all 14 measured coefficients, typically by a third. Our checks add no k-points between the lines that a note describes, so a value can occasionally be off by several times what they show, above all where many bands cross near an edge, as in a supercell."}, "notes": ["Each mass is that of one parabolic band with as many electrons and the same conductivity or Seebeck coefficient.", "While one sign of carrier conducts, the coefficient depends on how the relaxation time changes with energy, and not on its length. The second set of values has scattering in proportion to the density of states, which in doped crystals missed measurements by more, nearly always falling short, and sometimes had the wrong sign.", "The highest power factor is sought among the dopings of 10¹⁷ to 10²¹ per cm³ that give the coefficient the carriers' own sign, and leave the Fermi level within 0.5 eV of the gap.", "Doping only moves the Fermi level in the static crystal's bands, which is crude at 10²¹ per cm³. Phonon drag and polarons are left out, and whether the crystal can be so doped or so heated isn't calculated.", "The remaining notes are on the crystal's structure and ground state.", "Without spin–orbit coupling, a wide gap in r²SCAN+rVV10 of an oxide of Bi is typically within about 10% of the measured edge of absorption."], "caution": "Some of these results are doubtful; see the notes after them.", "values": {"net_doping_per_cm3": [1e+18, 1e+19, 1e+20, 1e+21], "seebeck_coefficient_microvolt_per_K": {"300 K": [-494, -299, -122, -8], "600 K": [-573, -375, -182, -18], "900 K": [-611, -413, -216, -34]}, "seebeck_coefficient_with_scattering_by_density_of_states_microvolt_per_K": {"300 K": [-448, -254, -98, 10], "600 K": [-541, -345, -161, 11], "900 K": [-585, -388, -194, 3]}, "seebeck_coefficient_by_axis_microvolt_per_K": {"a": {"300 K": [-451, -253, -61, -8], "600 K": [-508, -310, -113, -40], "900 K": [-547, -349, -154, -83]}, "b": {"300 K": [-507, -310, -130, 2], "600 K": [-581, -383, -188, -2], "900 K": [-614, -416, -217, -19]}, "c": {"300 K": [-494, -299, -124, -14], "600 K": [-575, -377, -184, -27], "900 K": [-614, -416, -219, -41]}}, "conductivity_over_relaxation_time_1e18_per_ohm_m_s": {"300 K": [0.03, 0.3, 2.9, 20], "600 K": [0.028, 0.28, 2.8, 19], "900 K": [0.027, 0.26, 2.6, 17]}, "conductivity_over_relaxation_time_by_axis_1e18_per_ohm_m_s": {"a": {"300 K": [0.0089, 0.086, 0.57, 0.89], "600 K": [0.0054, 0.052, 0.39, 0.93], "900 K": [0.0037, 0.036, 0.3, 1.0]}, "b": {"300 K": [0.032, 0.32, 3.3, 24], "600 K": [0.033, 0.33, 3.3, 22], "900 K": [0.031, 0.31, 3.1, 19]}, "c": {"300 K": [0.049, 0.49, 4.8, 36], "600 K": [0.047, 0.47, 4.6, 34], "900 K": [0.045, 0.44, 4.4, 31]}}, "fermi_level_above_the_conduction_band_bottom_eV": {"300 K": [-0.08, -0.02, 0.07, 0.4], "600 K": [-0.22, -0.1, 0.04, 0.38], "900 K": [-0.38, -0.2, 0.0, 0.36]}, "conductivity_mass_in_electron_masses": {"300 K": [0.94, 0.94, 0.97, 1.4], "600 K": [0.99, 1.0, 1.0, 1.5], "900 K": [1.1, 1.1, 1.1, 1.6]}, "seebeck_mass_in_electron_masses": {"300 K": [1.0, 1.0, 0.99, null], "600 K": [0.93, 0.92, 0.89, 0.3], "900 K": [0.83, 0.83, 0.79, 0.37]}, "highest_power_factor_over_relaxation_time_1e10_W_per_m_K2_s": {"300 K": 4.4, "600 K": 9.3, "900 K": 13}, "doping_at_that_power_factor_per_cm3": {"300 K": 7e+19, "600 K": 1e+20, "900 K": 2e+20}, "seebeck_coefficient_at_that_power_factor_microvolt_per_K": {"300 K": -143, "600 K": -164, "900 K": -174}, "gap_of_these_bands_eV": 2.44}, "structure": {"cell": {"a": 11.542, "b": 16.442, "c": 5.497}, "sites": [["Bi", "4c", 0.1208, 0.25, 0], ["Bi", "4c", 0.3763, 0.25, 0.4822], ["Bi", "8d", 0.1088, 0.085, 0.4682], ["Te", "8d", 0.3685, 0.0797, 0.9602], ["O", "4a", 0, 0, 0.2671], ["O", "4c", 0.2095, 0.25, 0.3492], ["O", "8d", 0.0186, 0.1606, 0.1884], ["O", "8d", 0.2349, 0.0454, 0.1216], ["O", "8d", 0.2965, 0.1593, 0.7682], ["O", "8d", 0.4336, 0.1449, 0.2061]], "relaxed_in": "r²SCAN+rVV10", "starting_structure": "a measured one from the Crystallography Open Database"}, "ground_state": {"method": "r²SCAN+rVV10", "program": "dft", "energy_above_hull_meV_per_atom": 0, "magnetic_order": "none"}, "notes_on_the_results": {"notes": ["The bands have a gap of 2.44 eV, against a gap of 2.52 eV without spin–orbit coupling.", "Within 0.3 eV of their bottom, the conduction bands have minima at the zone-boundary point k = (0.5, 1, 0) (one valley). Here k is in the reciprocal axes of the conventional cell. Valleys with a barrier of under 15 meV between them count as one. Where two bands cross, the interpolation can make the crossing look like a valley.", "The sums count the calculated bands' states within 1.2 eV of the band edges, with BoltzTraP2's limit on the Fermi function's argument (fd._FD_XMAX) set to 60. For the second set, our script finds the mean squared velocity at each energy in bins of 0.005 meV, on up to eight randomly shifted k-meshes.", "BoltzTraP2 interpolated the bands from 459 k-points that symmetry leaves distinct, and misses further points near the edges by about 1 meV. The crystal's lattice planes lie up to 11.5 Å apart, so each k-point near a band edge was put on a line of 16 across the zone, at right angles to those planes. As a check, the sums were repeated with lines of half as many, and with a Fourier series that is smoother from one line to the next, each time with other random shifts. That changes the given tables of Seebeck coefficients and conductivities by 2% or less, with a coefficient's size taken as at least 86 μV/K and at most 500. A Seebeck mass is also null where the coefficient is under 10 μV/K in size.", "The values without an axis are for grains of all orientations side by side. It can conduct under 5% as well along a as it does at best, so the coefficient there is of little use."]}, "run_times": {"this_property": ["r²SCAN single point (32 atoms, 24 k-points): 40 s on 4 vCPUs (Intel Xeon 6975P-C).", "r²SCAN single point (32 atoms, 96 k-points): 19 s on 16 vCPUs (AMD EPYC).", "r²SCAN single point with band energies, 2 runs (32 atoms, 24 k-points): 52 s (bands at 9 k-points) and 1.9 min (bands at 28 k-points) on 4 vCPUs (Intel Xeon).", "r²SCAN+SOC single point with band energies, 6 runs (32 atoms, 24 k-points): from 93 s (bands at 28 k-points) to 19 min (bands at 115 k-points) on 16 vCPUs, summing to 39 min.", "BoltzTraP2, band interpolation and Boltzmann transport, 3 runs (32 atoms, 36 bands): from 17 s (249 irreducible k-points) to 39 s (459 irreducible k-points) on 4 vCPUs (AMD EPYC), summing to 85 s.", "BoltzTraP2, band interpolation and search for valleys (32 atoms, 36 bands, 119 irreducible k-points): 3 s on 4 vCPUs (AMD EPYC).", "Together these used 11 vCPU-hours."]}}